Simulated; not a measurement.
{"formula": "Mg2Au9Zn", "space_group": "P4/mmm", "property": "Mössbauer parameters", "of": {"nucleus": "197Au"}, "method": {"name": "r²SCAN", "program": "dft", "known_error": "Those of linear gold(I) were 11 to 38% too small, and those of square-planar gold(III) up to 1.9 mm/s off, most of all where the measured one is near zero."}, "notes": ["Spin–orbit coupling is left out, which can move the gradients at and beside Au. In our tests it moved some heavy elements' by next to nothing, and Bi's in Bi₂Se₃ by over half."], "caution": "Some of these results are doubtful; see the notes after them.", "structure": {"cell": {"a": 4.092, "c": 12.254}, "sites": [["Mg", "2g", 0, 0, 0.3317], ["Au", "1c", 0.5, 0.5, 0], ["Au", "2e", 0, 0.5, 0.5], ["Au", "2h", 0.5, 0.5, 0.3317], ["Au", "4i", 0, 0.5, 0.1641], ["Zn", "1a", 0, 0, 0]], "relaxed_in": "r²SCAN", "starting_structure": "a calculated one from the Alexandria database"}, "values": {"sites": {"Au1": {"isomer_shift_mm_per_s": null, "quadrupole_splitting_mm_per_s": -0.88, "Vzz_1e21_V_per_m2": -8.28, "asymmetry": 0, "Vzz_axis": "along c"}, "Au2": {"isomer_shift_mm_per_s": null, "quadrupole_splitting_mm_per_s": -0.88, "Vzz_1e21_V_per_m2": -8.28, "asymmetry": 0.02, "Vzz_axis": "at right angles to c"}, "Au3": {"isomer_shift_mm_per_s": null, "quadrupole_splitting_mm_per_s": -0.93, "Vzz_1e21_V_per_m2": -8.76, "asymmetry": 0, "Vzz_axis": "along c"}, "Au4": {"isomer_shift_mm_per_s": null, "quadrupole_splitting_mm_per_s": -0.91, "Vzz_1e21_V_per_m2": -8.58, "asymmetry": 0.03, "Vzz_axis": "at right angles to c"}}}, "ground_state": {"method": "r²SCAN", "program": "dft", "energy_above_hull_meV_per_atom": 23, "magnetic_order": "none"}, "notes_on_the_results": {"notes": ["The parameters are for atoms at rest. Velocities are for the γ ray of 77.3 keV. The splitting has the sign of eQVzz, for the ground level's tabulated quadrupole moment Q of +547 mb (Stone, IAEA, INDC(NDS)-0833, 2021). A site's number counts its element's sites in the structure's order.", "At Au1 the isomer shift comes out as +0.28 mm/s.", "At Au2 the isomer shift comes out as +1.13 mm/s.", "At Au2, a coarser mesh of k-points changes the quadrupole splitting by 0.05 mm/s.", "At Au3 the isomer shift comes out as +1.10 mm/s.", "At Au4 the isomer shift comes out as +0.67 mm/s.", "By Löwdin's projections in the DFT code, Au2's d orbitals hold 9.79 electrons, and dxy + dx²−y² − (dxz + dyz)/2 − dz² is +0.02, with z along the axis of Vzz; Au3's d orbitals hold 9.79 electrons, and dxy + dx²−y² − (dxz + dyz)/2 − dz² is +0.02, with z along the axis of Vzz; Au4's d orbitals hold 9.78 electrons, and dxy + dx²−y² − (dxz + dyz)/2 − dz² is +0.02, with z along the axis of Vzz. These counts move charge from anions to cations, so they compare only between sites with like neighbours, and to about 0.03 electron. A positive imbalance makes Vzz more positive, but uneven p orbitals, which aren't counted, often outweigh it.", "The isomer shift is against a source in Pt, from the density at the nucleus by a straight line that is fitted to the measured shifts of 12 sites. It misses those by nearly a fifth of their range, so the shift isn't given as a value."]}, "run_times": {"this_property": ["r²SCAN single point with electric field gradients (12 atoms, 968 k-points): 90 s on 4 vCPUs (Intel Xeon).", "r²SCAN single point with electric field gradients on a coarser k-mesh as a check (12 atoms, 432 k-points): 44 s on 4 vCPUs (Intel Xeon).", "r²SCAN single point (12 atoms, 432 k-points): 24 s on 4 vCPUs (AMD EPYC).", "Together these used 11 vCPU-minutes."]}}